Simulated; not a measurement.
{"subject": "Diffusion of one Hf adatom on monolayer 1T-SnS₂", "series": ["Adatoms on monolayer 1T-SnS₂, in which the adatom changes", "Hf adatoms on free-standing monolayers, in which the monolayer changes"], "substrate": "The cell has Sn₁₆S₃₂ and one adatom, in 14.62 × 14.62 Å at 60°, and is 18.4 Å high. The sheet is free-standing, with no atom held, and its unstrained r²SCAN+rVV10 lattice constant is 3.655 Å. The clean slab was relaxed in each semilocal method, also from one random shake, which found nothing lower by over 0.02 eV.", "method": {"r²SCAN+rVV10": "Plane-wave PAW in the DFT code, with a cutoff of 450 eV (the middle of a smooth one), 2 × 2 k-points centred on Γ, Gaussian smearing of 0.01 eV extrapolated to zero, and a dipole correction. Spin is collinear, with a free moment. Each site and saddle is converged to 0.03 eV/Å on DFT's own forces, and each saddle's DFT curvature along its path is negative or nearly zero, unless a doubt says otherwise. Forces had an SCF tolerance of 1e-6 eV an atom, which is looser than the default. Each energy had the default, and the program's search for lower electronic states.", "rev-vdW-DF2": "Converged in the same way at its own lattice constant (+0.8%), with a cutoff of 420 eV. Its points began at r²SCAN+rVV10's, and it had no search of its own for other sites or paths.", "PBEsol": "Converged in the same way at its own lattice constant (-0.3%), with a cutoff of 420 eV. Its points began at r²SCAN+rVV10's, and it had no search of its own for other sites or paths.", "HSE06+D3(BJ)": "Single points on r²SCAN+rVV10's structures, at 420 eV, with the search for lower electronic states. D3 has its published weights, under which its coefficients can jump along a path, so the barriers are HSE06's without it. Only each route's highest saddle was repeated.", "search": "The learned potential PET-MAD-S v1.6.0, corrected to this case's 17 r²SCAN+rVV10 points, proposed the structures. From 8 unlike places it found 1 site and traced 1 path between sites. Exchange with the surface's atoms isn't covered. Every energy here is DFT's, but which sites a saddle joins, and the stability of each point in other directions, rest on that corrected potential.", "left_out": "The energies have no zero-point or thermal part, and no spin–orbit coupling. The cell is neutral, and the surface has no defects but those named."}, "known_errors": ["Against 87 measured barriers on flat faces, mostly of metals, r²SCAN+rVV10's median error is 26% (0.08 eV), more often too high than too low, which misses our mark of 20%. Between cases that share an adatom or a substrate and differ by over 0.1 eV, it has the right order in 169 of 186 pairs, with a mean error of 47% of the mean difference. The measurements have errors too, and those of different laboratories sometimes differ severalfold. Only 9 of them aren't on metals (Ge(001), Si(001), TiO2(110), graphene), and there the median error is 31% (0.09 eV), or 26% in PBEsol.", "Against 26 measured adsorption energies of metal atoms, nearly all on metals, r²SCAN+rVV10's median error is 26% (0.53 eV; always guessing the measured median gives 15%), and it binds too strongly in 21. That misses our mark of 10%.", "A harder search from other starts, begun on another potential, was made for 10 random cases of this sort. It changed 1 of 8 barriers by over 0.03 eV (+0.03 eV), and 1 more had a value in only one of the searches. Rearranged structures are only met by chance, and it met one over 0.1 eV below the usual search's lowest in none of those cases. In one its lowest site was 0.4 eV (15%) higher.", "In 5 random cases on sheets, a wider cell changed barriers by a mean of 0.01 eV (2% of their mean size) and at most 0.02 eV, and adsorption energies by a mean of 0.03 eV (1% of their mean size) and at most 0.08 eV. In 1 case the larger cell gave no barrier."], "meanings": "An adsorption energy is from the clean slab and the free atom, and is negative where the atom binds. A barrier for hopping is the highest saddle on the lowest route that was found from the adatom's lowest site to a copy of it, less that site's energy. A structure counts as rearranged, and not as a site, if an atom of the slab has left its place, or if the adatom lies over 2 Å below where it would touch the slab from above (by covalent radii).", "doubts": ["Some of these results are doubtful; see the notes after them."], "energies_eV": {"barrier for hopping, in the easiest direction": {"r²SCAN+rVV10": 0.793, "rev-vdW-DF2": 0.832, "PBEsol": 0.805, "HSE06": 0.442}, "adsorption energy": {"r²SCAN+rVV10": -6.61, "rev-vdW-DF2": -6.992, "PBEsol": -7.252, "HSE06+D3(BJ)": -6.345}}, "agreement_between_methods": ["The barrier for hopping spans 0.390 eV among these 4 methods, or 54% of their mean size.", "The adsorption energy spans 0.907 eV among these 4 methods, or 13% of their mean size.", "They agree on the sign of each energy that more than one of them gives."], "rates_per_second": {"about": "At 25, 100, 250 and 400 °C, for crossing one copy of that saddle from the site that its barrier counts from, by transition-state theory with no tunnelling or recrossing. The prefactors haven't been checked against measurements, and an error of 0.1 eV in a barrier changes a rate 49-fold at 25 °C and 5.6-fold at 400 °C.", "hopping, in the easiest direction": {"prefactor": "6.2e12, 7.8e12, 1.1e13, 1.4e13 (assumed to be kT/h, so these rates may be tenfold off or more)", "r²SCAN+rVV10": "2.4e-1, 1.5e2, 2.5e5, 1.6e7", "rev-vdW-DF2": "5.4e-2, 4.5e1, 1.1e5, 8.3e6", "PBEsol": "1.5e-1, 1.0e2, 1.9e5, 1.3e7", "HSE06": "2.1e5, 8.3e6, 6.0e8, 6.9e9", "fastest_over_slowest": "3.9e6, 1.9e5, 5.7e3, 8.3e2"}}, "routes_in_r²SCAN+rVV10": {"barrier for hopping, in the easiest direction": "Routes of this height span the whole plane. On the corrected potential one of them has 1 move, of 3.7 Å, and advances by (1.8, -3.2) Å."}, "sites_and_saddles_in_r²SCAN+rVV10": {"lowest site": {"nearest_neighbours_A": "3 S at 2.37, 1 Sn at 2.77", "height_over_the_clean_slab's_outermost_atom_A": 0.6, "most_displaced_atom_of_the_slab": "Sn, by 0.71 Å", "adatom's_Bader_charge_e": 1.87, "adatom's_Hirshfeld_moment_muB": 0.05, "cell's_moment_muB": 0.5, "atoms_around_the_adatom_A": "Hf 0.00 0.00 0.00; S -2.03 1.17 -0.36; S 2.03 1.17 -0.36; S 0.00 -2.34 -0.36; Sn 0.00 0.00 -2.77; S 3.66 -2.11 -0.59; S -3.66 -2.11 -0.59; Sn 1.88 -3.22 -2.07; Sn 3.73 -0.02 -2.07; Sn -1.88 -3.22 -2.07; S 0.00 4.22 -0.59; Sn -3.73 -0.02 -2.07; Sn 1.85 3.24 -2.07; Sn -1.85 3.24 -2.07"}, "saddle of the hop": {"energy_over_the_lowest_site_eV": 0.793, "nearest_neighbours_A": "1 S at 2.36, 1 S at 2.47, 1 S at 2.63, 1 S at 2.69, 1 Sn at 2.79", "height_over_the_clean_slab's_outermost_atom_A": 0.32, "most_displaced_atom_of_the_slab": "Sn, by 0.97 Å, with its neighbours 1 S at 2.42, 1 S at 2.48, 1 S at 2.50, 1 Hf at 2.79 Å", "adatom's_Bader_charge_e": 1.97, "adatom's_Hirshfeld_moment_muB": 0.0, "highest_filled_and_lowest_empty_level_at_the_sampled_k_points_from_the_vacuum_eV": {"r²SCAN+rVV10": [-5.32, -4.98], "HSE06+D3(BJ)": [-5.45, -4.76]}, "adatom's_rough_share_of_the_motion_along_the_path": 0.46, "atoms_around_the_adatom_A": "Hf 0.00 0.00 0.00; S -1.25 1.96 0.37; S 0.99 -2.25 -0.20; S 2.34 1.18 -0.21; S -2.16 -1.60 -0.08; Sn 0.54 0.15 -2.73; Sn -2.76 0.35 -1.86; Sn -1.01 -2.93 -1.87; Sn -1.15 3.53 -1.67; S -1.09 -1.24 -3.85"}}, "clean_surface": {"band_edges_on_a_Γ_centred_3x3_mesh_from_the_vacuum_eV": {"r²SCAN+rVV10": [-7.12, -5.16], "HSE06+D3(BJ)": [-7.41, -4.94]}, "the_same_at_the_k_points_of_the_adatom's_runs,_which_can_miss_the_edges": {"r²SCAN+rVV10": [-7.12, -5.16], "HSE06+D3(BJ)": [-7.41, -4.94]}}, "free_atom": {"moment_muB": {"r²SCAN+rVV10": 2.0, "rev-vdW-DF2": 2.0, "PBEsol": 2.0, "HSE06+D3(BJ)": 2.0}}, "notes_on_the_results": {"doubts": ["In r²SCAN+rVV10 the lowest site has partly filled or nearly touching levels, so the energy and moment there may depend on the cell and the k-mesh, and no polaron was sought.", "For the lowest site, the program warned in HSE06+D3(BJ) of excitonic instability.", "For the lowest site, the program warned in HSE06+D3(BJ) that the state's uneven filling of the k-points may be an artefact of exact exchange.", "In HSE06+D3(BJ) the lowest site has partly filled or nearly touching levels, so the energy and moment there may depend on the cell and the k-mesh, and no polaron was sought."]}, "run_times": ["r²SCAN+rVV10 scan of a sheet's lattice constant in the DFT code (3 atoms): 14 s on 8 vCPUs (AMD EPYC).", "r²SCAN+rVV10 relaxation of a clean slab (48 atoms): 58 s on 16 vCPUs (AMD EPYC).", "search for sites and paths on the learned potential PET-MAD-S v1.6.0 (49 atoms): 77 s on 8 vCPUs (Intel Xeon).", "r²SCAN+rVV10 single points that steer the search in the DFT code, 4 runs (49 atoms): 13 to 23 s each on one H100.", "search for sites and paths on the learned potential PET-MAD-S v1.6.0, corrected to the DFT points so far, 3 runs (49 atoms): 136 to 674 s each on 8 vCPUs (AMD EPYC, Intel Xeon).", "r²SCAN+rVV10 points that settle a minimum, and its search for lower states, in the DFT code (49 atoms): 71 s on one H100.", "r²SCAN+rVV10 points that settle a saddle, and its search for lower states, in the DFT code (49 atoms): 40 s on one H100.", "r²SCAN+rVV10 single point of a clean slab, with the search for lower states, in the DFT code (48 atoms): 44 s on 16 vCPUs (AMD EPYC).", "r²SCAN+rVV10 states of a free atom in the DFT code (1 atoms): 61 s on 8 vCPUs (AMD EPYC).", "r²SCAN+rVV10 single point of a clean slab, for its band edges, in the DFT code (48 atoms): 8 s on one H200.", "rev-vdW-DF2 scan of a sheet's lattice constant in the DFT code (3 atoms): 21 s on 8 vCPUs (AMD EPYC).", "rev-vdW-DF2 relaxation of a clean slab, 2 runs (48 atoms): 14 to 67 s each on 16 vCPUs (AMD EPYC).", "rev-vdW-DF2 single point of a clean slab, with the search for lower states, in the DFT code (48 atoms): 38 s on 16 vCPUs (AMD EPYC).", "rev-vdW-DF2 states of a free atom in the DFT code (1 atoms): 70 s on 8 vCPUs (Intel Xeon).", "rev-vdW-DF2 points that settle a minimum, and its search for lower states, in the DFT code (49 atoms): 39 s on one H100.", "rev-vdW-DF2 points that settle a saddle, and its search for lower states, in the DFT code (49 atoms): 66 s on one H100.", "PBEsol scan of a sheet's lattice constant in the DFT code (3 atoms): 15 s on 8 vCPUs (AMD EPYC).", "PBEsol relaxation of a clean slab, 2 runs (48 atoms): 8 to 37 s each on 16 vCPUs (AMD EPYC).", "PBEsol single point of a clean slab, with the search for lower states, in the DFT code (48 atoms): 32 s on 16 vCPUs (AMD EPYC).", "PBEsol states of a free atom in the DFT code (1 atoms): 22 s on 8 vCPUs (AMD EPYC).", "PBEsol points that settle a minimum, and its search for lower states, in the DFT code (49 atoms): 25 s on one H100.", "PBEsol points that settle a saddle, and its search for lower states, in the DFT code (49 atoms): 46 s on one H100.", "HSE06+D3(BJ) single point of a clean slab, with the search for lower states, in the DFT code (48 atoms): 22 s on one H200.", "HSE06+D3(BJ) states of a free atom in the DFT code (1 atoms): 47 s on 8 vCPUs (AMD EPYC 9755).", "HSE06+D3(BJ) single point of a clean slab, for its band edges, in the DFT code (48 atoms): 8 s on one H200.", "HSE06+D3(BJ) single points, with the search for lower states, in the DFT code (49 atoms): 43 s on one H100."]}